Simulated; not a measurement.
{"formula": "TiPtSi", "space_group": "Pnma", "property": "surface energy and work function", "of": {"face": "(2 1 0)", "termination": "Si, with Ti at 0.17 Å beneath it as cut"}, "method": {"name": "r²SCAN on a slab", "program": "dft", "known_error": "In our r²SCAN tests, work functions were 0.2 eV too low on average and up to 0.7 (37 faces of 16 crystals), and five elements' mean surface energies within 21% of measurement; compounds' are untested."}, "notes": ["The surface stress is rough: in our test on one face of a metal, it went from 0.8 to 1.9 N/m with the mesh and the thickness.", "The slab is bare and stoichiometric. A learned potential (PET-OMat) chose its cut and starting positions, from which r²SCAN relaxed it. A reconstruction may have been missed, and no other thickness was tried.", "The values leave out spin–orbit coupling."], "caution": "The crystal's structure or ground state is in some doubt; see the notes after the results.", "values": {"surface_energy_J_per_m2": 1.89, "work_function_eV": 4.63, "tensile_surface_stress_averaged_over_directions_N_per_m": 2.7, "outer_atoms_move_out_from_slab_middle_A": {"Si": 0.02}}, "structure": {"cell": {"a": 6.352, "b": 3.792, "c": 7.346}, "sites": [["Ti", "4c", 0.0267, 0.25, 0.1739], ["Pt", "4c", 0.1478, 0.25, 0.5657], ["Si", "4c", 0.258, 0.25, 0.8763]], "relaxed_in": "r²SCAN", "starting_structure": "a calculated one from the Materials Project", "slab": {"atoms": 60, "thickness_A": 12.2, "surface_cell": {"a": 7.35, "b": 9.89, "gamma": 90.0}}}, "ground_state": {"method": "r²SCAN", "program": "dft", "energy_above_hull_meV_per_atom": 0, "magnetic_order": "none"}, "notes_on_the_results": {"notes": ["The cut breaks 16.5 Ti–Pt (2.91 to 2.98 Å), 11.0 Pt–Si (2.43 to 2.51 Å), 11.0 Ti–Si (2.65 to 2.77 Å), 8.3 Ti–Ti (3.20 to 3.37 Å) and 2.8 Pt–Pt (2.84 Å) bonds per nm², for the two new faces together.", "The remaining notes are on the crystal's structure and ground state.", "The ground state's bands, in r²SCAN, touch or overlap only slightly, and that functional can close a real gap."]}, "run_times": {"this_property": ["The learned potential PET-OMat, first guess at the structure, which DFT may not use (12 atoms): 9 s on 4 vCPUs (Intel Xeon).", "The learned potential PET-OMat, screening and relaxations of candidate slabs, 3 runs (at most 112 atoms): from 45 s (1 face) to 3.8 min (13 faces) on 16 vCPUs, summing to 5.7 min.", "r²SCAN relaxation in a fixed cell (60 atoms, 20 k-points, cell with vacuum, 5 steps): 5 s on one H100 GPU.", "r²SCAN relaxation in a fixed cell (24 atoms, 50 k-points, cell with vacuum, 5 steps): 61 s on 4 vCPUs (Intel Xeon 6975P-C).", "r²SCAN single point, 2 runs (cell with vacuum): 17 s (24 atoms, 120 k-points) and 85 s (60 atoms, 48 k-points) on 16 vCPUs.", "r²SCAN single point, 2 runs (12 atoms): 30 s (1,320 k-points) and 1.7 min (1,296 k-points) on 4 vCPUs.", "r²SCAN relaxation in a fixed cell, 2 runs (24 atoms, 60 k-points, cell with vacuum, 5 steps): 29 to 31 s each on 16 vCPUs (AMD EPYC).", "r²SCAN single point, 3 runs: from 11 s (12 atoms, 1,215 k-points) to 28 s (24 atoms, 135 k-points, cell with vacuum) on 16 vCPUs (AMD EPYC), summing to 59 s.", "Together these used 2.7 vCPU-hours and 5 s of an H100.", "These runs were for 4 cuts of its faces together."]}}